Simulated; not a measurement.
{"formula": "Na2Cu2ZrS4", "space_group": "C2/m", "property": "point defect", "of": {"defect": "Zr vacancy"}, "method": {"name": "HSE06 supercell at one k-point, with the atoms held where r²SCAN left them after a search in PBEsol, and corrected for its size", "program": "VASP 6.6.1, with our DFT code for the band gap and the permittivities, and pydefect 0.10.1 for the correction"}, "notes": ["Charges from +2 to −4 were calculated, in a supercell of 54 atoms whose images lie 9.5 Å apart. There, at one mean-value k-point, away from Γ, VASP relaxed 34 defect structures with PBEsol, and then, with r²SCAN, the best at each charge that the defect held. A relaxation stops, often at its first step in the second functional, once it is predicted to gain under 4 meV more in the first or 8 meV in the second, and that gain is counted. One that runs out of steps may have up to 50 meV left. The size correction (after Kumagai and Oba) uses a static permittivity of 12 to 33 by axis, from our DFT code's perturbation theory with r²SCAN. That functional gives this crystal a direct gap of only 0.11 eV, so the permittivity is a rough one, from a coarse k-mesh that avoids the points of high symmetry.", "VASP then ran HSE06 on six of the defect's structures and on the perfect cell, with the atoms held. Those are the states that were stable in r²SCAN or might become so, and the hybrid hasn't tested any other charge. The valence-band top is the perfect cell's highest level, moved by r²SCAN's step from its k-point to the true top, and the gap of 0.7 eV is HSE06's by our DFT code.", "Each charge's spin was chosen at a k-point that splits degenerate levels, and in PBEsol unless another came close there, so a higher one may be the true one.", "The remaining notes are on the crystal's structure and ground state.", "r²SCAN puts Cu's and Ag's filled d levels too high, so such a compound's gap is typically 0.6 to 1.1 eV too narrow, and can close."], "caution": "Some of these results are doubtful; see the notes after them.", "structure": {"cell": {"a": 13.676, "b": 3.728, "c": 7.068, "beta": 112.45}, "sites": [["Na", "4i", 0.138, 0, 0.5591], ["Cu", "4i", 0.32, 0, 0.0116], ["Zr", "2a", 0, 0, 0], ["S", "4i", 0.2045, 0, 0.2008], ["S", "4i", 0.4891, 0, 0.2469]], "relaxed_in": "r²SCAN", "starting_structure": "a calculated one from the Materials Project"}, "values": {"host_band_gap_eV": 0.73, "stable_charges": null, "transition_levels": [{"charges": "0/-1", "above_valence_band_eV": null, "below_conduction_band_eV": null}, {"charges": "-1/-2", "above_valence_band_eV": null, "below_conduction_band_eV": null}, {"charges": "-2/-3", "above_valence_band_eV": 0.63, "below_conduction_band_eV": 0.11}]}, "ground_state": {"method": "r²SCAN", "program": "our DFT code", "energy_above_hull_meV_per_atom": 1, "magnetic_order": "none"}, "notes_on_the_results": {"notes": ["As the Fermi level rises through the gap, the defect's charge seems to go from 0 to −1, then −2, then −3. (0/−1) isn't settled: at a charge of 0, a further hole may well be held like the one before it, but this method can't show by how much. (−1/−2) isn't settled: at a charge of −1, a further hole may well be held like the one before it, but this method can't show by how much. (−2/−3) lies 0.63 eV above the valence-band top and 0.11 eV below the conduction-band bottom. It isn't known whether the defect can turn positive.", "Counting from the valence-band top, the study from r²SCAN's energies, in the same gap, has (0/−1) not settled; (−1/−2) not settled; (−2/−3) at 0.25 eV. Not all of that study's levels are settled.", "At a charge of −3, with one unpaired electron, its 6 nearest S (at first 2.60 Å away) move about 0.2 Å outwards, and its 4 nearest Cu (at first 3.11 Å away) move about 0.05 Å inwards. At a charge of −2, with two unpaired electrons, its 6 nearest S (at first 2.60 Å away) move about 0.2 Å outwards, and its 4 nearest Cu (at first 3.11 Å away) move about 0.05 Å inwards.", "At a charge of −2 or above, the vacancy's holes can bond the anions around it in many ways. So further starting structures brought those anions together, or moved one towards the empty site. The most promising new structures, if any, were also relaxed in r²SCAN, and count where it finds them clearly lower. A still lower one isn't ruled out. That near the conduction-band bottom, and at so high a charge, (−2/−3) may not lie in the gap at all, given the error of the correction for the cell's size. Not every starting structure settled in the search for a distortion that traps a hole at a charge of −4, so a lower state at a charge of −3 may have been missed.", "These further numbers aren't settled. By HSE06's own states, at +1, 0, −1, −2, −3 and −4, (0/−1) lies 0.48 eV inside the valence band, and (−1/−2) lies 0.01 eV inside the valence band. The energy of so spread a hole depends on the cell. At its one k-point, the perfect crystal's highest filled level lies 0.11 eV below the valence-band top, and the hole gains up to 0.13 eV by exchange with itself.", "In r²SCAN another spin lay about as low at a charge of −2. The hybrid wasn't run with that spin, so such a charge may be more stable than it seems here."], "on_the_method": {"known_error": "This sort of defect wasn't checked systematically, but donors' levels deeper than 0.1 eV were 0.3 eV from measured ones on average, and anion vacancies' 0.5 eV."}}, "run_times": {"this_property": ["Our DFT code, r²SCAN single point (9 atoms, 60 k-points): 8 s on 4 vCPUs (Intel Xeon).", "Our DFT code, HSE06 single point with band energies, 2 runs (9 atoms, 108 k-points): 36 s (bands at 1 k-point) and 93 s (bands at 5 k-points) on 16 vCPUs.", "Our DFT code, HSE06 single point (9 atoms, 108 k-points): 43 s on 16 vCPUs (Intel Xeon).", "Our DFT code, r²SCAN single point with band energies (9 atoms, 108 k-points, bands at 4 k-points): 11 s on 4 vCPUs (Intel Xeon).", "Our DFT code, r²SCAN DFPT permittivity and Born charges with their ground state (9 atoms, 60 k-points): 48 s on 16 vCPUs (AMD EPYC).", "Our DFT code, r²SCAN DFPT Γ-point phonons with their ground state (9 atoms, 60 k-points): 7.0 min on 16 vCPUs (Intel Xeon).", "pydefect, finite-size charge corrections, 38 runs: 2 to 4 s each on 4 vCPUs, summing to 94 s.", "Its runs, timed or not, include those on the perfect crystal, and the semilocal search for the defect's structures."]}}